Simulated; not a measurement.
{"formula": "La4FeSb2S10", "space_group": "Pbcm", "property": "a calculation that gave no result", "of": "relaxed structure and ground state", "method": {"name": "vdW-DF-cx", "program": "VASP 6.6.1", "in_general": "The crystal is relaxed with density functional theory in VASP, a plane-wave PAW code, using vdW-DF-cx, a nonlocal van der Waals functional, with spin. DFT starts from a learned potential's guess (PET-MAD or PET-OMat) where that lies near the starting structure, and from the starting structure too where the guess goes far. A few collinear magnetic orders are tried wherever a moment survives, and the relaxation keeps the starting symmetry unless such an order lowers it. All this is at 0 K, for perfectly ordered crystals, without zero-point energy, spin–orbit coupling or a Hubbard U. VASP gives the energies, forces and stresses, and our own optimiser moves the atoms and the cell, with the stress corrected for the finite cutoff."}, "notes": ["Its times may leave out other runs that it had begun."], "structure": {"relaxed_in": null, "starting_structure": "a measured one from the Crystallography Open Database", "before_relaxation": {"space_group": "Pbcm", "cell": {"a": 15.066, "b": 7.59, "c": 13.341}, "sites": [["La", "4c", 0.1226, 0.25, 0], ["La", "4c", 0.627, 0.25, 0], ["La", "4d", 0.1897, 0.6206, 0.25], ["La", "4d", 0.4372, 0.377, 0.25], ["Fe", "4c", 0.3756, 0.25, 0], ["Sb", "4d", 0.0354, 0.9549, 0.25], ["Sb", "4d", 0.2842, 0.0488, 0.25], ["S", "4d", 0.125, 0.2397, 0.25], ["S", "4d", 0.3734, 0.7597, 0.25], ["S", "8e", 0.0436, 0.5775, 0.1047], ["S", "8e", 0.2082, 0.5843, 0.6052], ["S", "8e", 0.2897, 0.0763, 0.6024], ["S", "8e", 0.4647, 0.0863, 0.1049]]}}, "notes_on_the_results": {"notes": ["It was stopped before it finished."]}, "run_times": {"this_calculation": ["The learned potential PET-OMat, first guess at the structure, which DFT may not use (68 atoms): 11 s on 4 vCPUs (AMD EPYC).", "VASP, vdW-DF-cx single point, 7 runs (68 atoms): from 52 min (4 k-points, spin-polarised, light settings) to 5.8 h (12 k-points, spin-polarised, light settings) on 32 vCPUs, summing to 17 h.", "The learned potential PET-OMat, finite-difference Hessian to precondition DFT's relaxation (68 atoms): 16 s on 4 vCPUs (Intel Xeon).", "VASP, vdW-DF-cx relaxation (68 atoms, 12 k-points, spin-polarised, 4 steps): 8.7 h on 32 vCPUs (Intel Xeon).", "VASP, vdW-DF-cx single point, unfinished, 2 runs (68 atoms, 16 k-points, spin-polarised): 10 h each on 32 vCPUs (Intel Xeon).", "Together these used 1460 vCPU-hours."]}}